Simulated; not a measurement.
{"formula": "DyVO4", "space_group": "I4_1/amd", "property": "the gap and the moments in a hybrid functional", "method": {"name": "a hybrid functional, starting from the crystal as relaxed in r²SCAN", "program": "dft", "settings": {"hybrid": "PBE0"}, "run_in": "PBE0", "as_run": ["The DFT code calculated the crystal as relaxed in r²SCAN, with no atom moved, in PBE0, which has 25% exact exchange at every range, with the rest of exchange and correlation from PBE."], "in_general": "Bands and any moments are made self-consistent in the hybrid from the ground state's magnetic order, with atoms held and without spin–orbit coupling. The less a crystal screens, the more exact exchange it needs. In our tests against 125 nonmagnetic solids' measured gaps, HSE06 was mostly nearer where PBE0 gave under 5 eV, which averaged 0.5 too wide. PBE0 was nearer above. Beyond 6.5 eV both fell short. The DFT code gives the levels and the moments, and our own scripts find the band edges among them.", "caveats": ["The 4f electrons of Dy are held in the core, so these bands lack their levels, some of which may really lie inside a gap.", "Our PAW files hold the 4f electrons of Dy in the core, as those of a trivalent ion, so its 4f moments and levels are left out unless a method treats that shell by name."]}, "notes": ["The DFT code calculated the crystal as relaxed in r²SCAN, with no atom moved, in PBE0, which has 25% exact exchange at every range, with the rest of exchange and correlation from PBE.", "The 4f electrons of Dy are held in the core, so these bands lack their levels, some of which may really lie inside a gap."], "values": {"band_gap_by_PBE0_in_eV": 5.25}, "structure": {"origin_choice": 2, "cell": {"a": 7.121, "c": 6.269}, "sites": [["Dy", "4a", 0, 0.75, 0.125], ["V", "4b", 0, 0.25, 0.375], ["O", "16h", 0, 0.066, 0.2007]], "relaxed_in": "r²SCAN", "starting_structure": "a measured one from the Crystallography Open Database"}, "notes_on_the_results": {"notes": ["Band gap (PBE0): 5.25 eV, direct, at Γ. r²SCAN's own gap is 3.34 eV, and direct."]}, "run_times": {"this_calculation": ["PBE0 single point with band energies (12 atoms, 32 k-points, bands at 1 k-point): 27 s on 16 vCPUs (Intel Xeon)."]}}